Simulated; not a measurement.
{"formula": "Ca3GaN3", "space_group": "P6_3/m", "property": "effective masses", "method": {"name": "r²SCAN without spin–orbit coupling or phonons, as the bare bands' conductivity masses, averaged over each edge's carriers at 300 K", "program": "The DFT code and BoltzTraP2 26.3.1", "known_error": "In our tests against HSE06 with spin–orbit coupling, r²SCAN's mean masses were 8% off for the electrons of 12 semiconductors and 13% off for the holes of nine, which were mostly too light."}, "notes": ["A carrier's mass is the harmonic mean over directions.", "The distance to the next band is the least at one k-point, among the states within 0.1 eV of the edge.", "The remaining notes are on the crystal's structure and ground state.", "The gap in r²SCAN is typically 20 to 30% too narrow, by our tests."], "caution": "The crystal's structure or ground state is in some doubt; see the notes after the results.", "structure": {"cell": {"a": 7.157, "c": 5.05}, "sites": [["Ca", "6h", 0.3515, 0.069, 0.25], ["Ga", "2c", "1/3", "2/3", 0.25], ["N", "6h", 0.0832, 0.6934, 0.25]], "relaxed_in": "r²SCAN", "starting_structure": "a calculated one from the Materials Project"}, "values": {"electron_mass_mₑ": 0.27, "electron_masses_by_direction_mₑ": {"in the ab plane": 0.24, "along c": 0.4}, "electron_density_of_states_mass_mₑ": 0.27, "effective_density_of_conduction_states_at_300_K_per_cm3": 3.6e+18, "conduction_bottom_at": "Γ", "distance_to_the_next_conduction_band_eV": 1.19, "hole_mass_mₑ": 1.7, "hole_masses_by_direction_mₑ": {"in the ab plane": 4.0, "along c": 0.8}, "hole_density_of_states_mass_mₑ": 5.5, "effective_density_of_valence_states_at_300_K_per_cm3": 3.2e+20, "valence_top_at": "M", "distance_to_the_next_valence_band_eV": 0.04}, "ground_state": {"method": "r²SCAN", "program": "dft", "energy_above_hull_meV_per_atom": 0, "magnetic_order": "none"}, "notes_on_the_results": {"notes": ["The remaining notes are on the crystal's structure and ground state.", "Learned potentials relaxed some other structures of this formula and put them higher, and DFT didn't calculate them, so one may still be lower."]}, "run_times": {"this_property": ["r²SCAN single point with band energies, 3 runs (14 atoms, 80 k-points): from 6 s (bands at 1 k-point) to 12 s (bands at 40 k-points) on 4 vCPUs (AMD EPYC), summing to 25 s.", "r²SCAN single point with band energies, 4 runs (14 atoms, 80 k-points): from 9 s (bands at 127 k-points) to 14 s (bands at 320 k-points) on 16 vCPUs (AMD EPYC), summing to 45 s.", "BoltzTraP2, band interpolation and Boltzmann transport (14 atoms, 6 bands, 403 irreducible k-points): 22 s on 4 vCPUs (AMD EPYC).", "Together these used 15 vCPU-minutes."]}}